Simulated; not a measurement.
{"formula": "Ba2PdIrO6", "space_group": "C2/m", "property": "relaxed structure and formation energy", "method": {"name": "r²SCAN", "program": "Our DFT code, and our DFT code for spin–orbit coupling, in r²SCAN's locally collinear form", "known_error": "On oxides and halides in our tests, it missed measured formation enthalpies by 0.07 eV per atom and volumes by 1% on average. Its competing phases and elements may have used any of our builds. Put on one zero, their energies agreed within 0.13 meV per atom in nine of ten, but about one magnetic run in fifty ended in another state."}, "notes": ["A learned potential took the relaxation's first steps, and DFT finished it. No distortion of lower symmetry was looked for, except any that an order of spins or orbitals brings, so the crystal may be unstable against one.", "The values with spin–orbit coupling rest on a further run, with no atom moved and the spins started along c. All the others leave it out. In our tests on six compounds, our DFT code and VASP differed by 0.01 eV per atom on average in the coupling's effect on the formation energy.", "The hull is built from a list of measured and predicted phases of these elements, in the same method. Most of those were relaxed by a learned potential and then loosely by DFT, which in a few left the potential's cell as it was.", "In our tests the cohesive energies of 22 transition metals missed by 0.4 eV per atom on average, and a compound carries its elements' errors in proportion.", "A label such as O1 counts that element's sites, in the structure's order.", "The formation energy is relative to bcc Ba, fcc Pd (ferromagnetic in r²SCAN, unlike the real metal; the moments lower that metal by about 10 meV per Pd atom), fcc Ir and O₂ molecules.", "Our list of phases has no other structure of this formula, so none was compared.", "Its gap is called direct or indirect in the zone of the magnetic cell, which is twice as large as the crystal's primitive cell and folds its bands.", "The magnetic orders were compared without spin–orbit coupling, which is strong on Ir, and can change which is lowest.", "r²SCAN can choose the wrong magnetic order, or give one to a crystal that really has none."], "caution": "Some of these results are doubtful; see the notes after them.", "values": {"formation_energy_eV_per_atom": -1.699, "energy_above_hull_meV_per_atom": 72, "cohesive_energy_eV_per_atom": 4.93, "band_gap_eV": 0.3, "gap_is_direct": false, "least_direct_gap_eV": 0.39, "density_g_per_cm3": 7.41, "volume_Å3_per_atom": 15.0, "magnetic_order": "antiferromagnetic", "kind_of_order_is_decided_in_this_method": false, "net_moment_μB_per_formula_unit": 0.0, "formation_energy_with_spin_orbit_eV_per_atom": -1.715, "band_gap_with_spin_orbit_eV": 0.35, "dimensions_of_bonding": 3, "is_polar": false, "nearest_neighbours_Å": {"Ir–O": 2.01, "Pd–O": 2.03, "Ba–O": 2.77}, "neighbours": {"Ba": "11 O (9 at 2.77 to 2.92 and 2 at 3.49 Å), 1 Pd at 3.38 Å and 2 Ir at 3.46 Å [1 more O at 3.63 Å]", "Pd": "6 O (2 at 2.03 and 4 at 2.05 Å) [PdO₆ octahedron, angles 80 to 100°]", "Ir": "6 O at 2.01 Å [IrO₆ octahedron, angles 82 to 98°]", "O1": "1 Ir at 2.01 Å, 1 Pd at 2.03 Å (Ir–O–Pd 82°) and 3 Ba (1 at 2.77 and 2 at 2.88 Å)", "O2": "1 Ir at 2.01 Å, 1 Pd at 2.05 Å (Ir–O–Pd 82°) and 4 Ba (3 at 2.88 to 2.92 and 1 at 3.49 Å)"}, "shortest_distances_of_other_pairs_Å": {"Pd–Ir": 2.66, "Ba–Ba": 3.87}, "lowest_mixture_of_other_formulas": [{"formula": "Ba2IrO5", "space_group": "Pnma", "share_of_atoms": 0.8, "formation_energy_eV_per_atom": -2.066, "structure_is_from": "Alexandria"}, {"formula": "PdO", "space_group": "P4_2/mmc", "share_of_atoms": 0.2, "formation_energy_eV_per_atom": -0.586, "structure_is_from": "the Materials Project"}], "energy_above_that_mixture_meV_per_atom": 72}, "structure": {"cell": {"a": 9.988, "b": 5.729, "c": 5.319, "beta": 99.67}, "sites": [["Ba", "4i", 0.333, 0, 0.2556], ["Pd", "2a", 0, 0, 0], ["Ir", "2c", 0, 0, 0.5], ["O", "4i", 0.1547, 0, 0.7958], ["O", "8j", 0.079, 0.2303, 0.281]], "relaxed_in": "r²SCAN", "before_relaxation": {"source": "a calculated one from the Alexandria database", "space_group": "P-3m1", "cell": {"a": 5.778, "c": 5.372}, "sites": [["Ba", "2d", "1/3", "2/3", 0.2461], ["Pd", "1a", 0, 0, 0], ["Ir", "1b", 0, 0, 0.5], ["O", "6i", 0.1553, 0.8447, 0.7435]]}}, "notes_on_the_results": {"notes": ["The crystal's relaxation began in space group P-3m1 with 10 atoms in the primitive cell, and didn't keep that symmetry.", "Through its 11 O, Ba shares faces with 4 Ba, 3 Pd and 2 Ir, edges with 4 Ba and 1 Ir, and corners with 6 Ba, 2 Pd and 3 Ir. Through its 6 O, Pd shares faces with 6 Ba and 2 Ir, and corners with 4 Ba. Through its 6 O, Ir shares faces with 4 Ba and 2 Pd, edges with 2 Ba, and corners with 6 Ba.", "The magnetic order is undecided, since the lowest states are too close to rank with confidence.", "Spin–orbit coupling changes the gap by at most a third, and on average narrows the direct gaps by under a third of the least one, so the bands are taken not to be inverted by it.", "Without a U, the gap in r²SCAN of a compound with moments on an open d shell can be several times too narrow.", "Spin–orbit coupling takes its largest spin moment from 0.52 to 0.14 μB.", "The two runs' gaps are 0.35 eV with the coupling and 0.32 eV without it. The gap with the coupling is given as it stands, so its difference from the ground state's own gap includes the change of PAW data.", "With spin–orbit coupling, Ir's spin density can point many ways within each atom, and r²SCAN has no unique form for that. The run with it takes the locally collinear form, which follows the spin's direction at each point. The gap and Ir's spin can depend strongly on that choice, and on the code. The projected form, which is our DFT code's default and takes only the spin along one axis, tends to give narrower gaps, and the multicollinear form wider ones. None is known to be the most accurate. We haven't tested this form's energies or densities of states against another code."]}, "run_times": {"relaxation_and_ground_state": ["The learned potential PET-MAD, first guess at the structure, which DFT may not use (10 atoms): 9 s on 4 vCPUs (Intel Xeon).", "Our DFT code, r²SCAN single point, 6 runs: from 8 s (10 atoms, 150 k-points, light settings) to 20 s (20 atoms, 75 k-points, spin-polarised, light settings) on 4 vCPUs, summing to 73 s.", "Our DFT code, r²SCAN single point, 8 runs (spin-polarised): from 9 s (20 atoms, 72 k-points, light settings) to 51 s (20 atoms, 500 k-points) on 16 vCPUs (AMD EPYC), summing to 2.6 min.", "Our DFT code, r²SCAN relaxation, 3 runs (spin-polarised): from 14 s (10 atoms, 336 k-points, 6 steps) to 2.5 min (20 atoms, 500 k-points, 11 steps) on 16 vCPUs (AMD EPYC), summing to 3.9 min.", "Our DFT code, r²SCAN single point with band energies, 2 runs (20 atoms, 500 k-points, spin-polarised): 71 s (bands at 37 k-points) and 74 s (bands at 112 k-points) on 16 vCPUs (AMD EPYC).", "Our DFT code, r²SCAN single point with band energies (20 atoms, 45 k-points, bands at 11 k-points, spin-polarised): 31 s on 16 vCPUs (Intel Xeon).", "Our DFT code, r²SCAN+SOC single point with band energies (20 atoms, 45 k-points, bands at 11 k-points, with a search for the band edges over many further k-points): 8.8 min on 16 vCPUs (Intel Xeon).", "Together these used 4.9 vCPU-hours."]}}